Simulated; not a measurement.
{"formula": "Mg5Au2In4", "space_group": "Pbam", "property": "relaxed structure and formation energy", "method": {"name": "r²SCAN", "program": "dft", "known_error": "On alloys and other crystals with few anions or none in our tests, it missed measured formation enthalpies by 0.05 eV per atom and volumes by 1.5% on average. Its competing phases and elements may have used any of our builds. Put on one zero, their energies agreed within 0.13 meV per atom in nine of ten, but about one magnetic run in fifty ended in another state."}, "notes": ["A learned potential took the relaxation's first steps, and DFT finished it. No distortion of lower symmetry was looked for, except any that an order of spins or orbitals brings, so the crystal may be unstable against one.", "The values with spin–orbit coupling rest on a further run, with no atom moved. All the others leave it out.", "The hull is built from a list of measured and predicted phases of these elements, in the same method. Most of those were relaxed by a learned potential and then loosely by DFT, which in a few left the potential's cell as it was.", "In our tests the cohesive energies of 22 transition metals missed by 0.4 eV per atom on average, and a compound carries its elements' errors in proportion.", "The states at the Fermi level are averaged over about 0.1 eV.", "A label such as Mg1 counts that element's sites, in the structure's order.", "The formation energy is relative to hcp Mg, fcc Au and tetragonal In.", "Our list of phases has no other structure of this formula, so none was compared."], "values": {"formation_energy_eV_per_atom": -0.318, "energy_above_hull_meV_per_atom": 3, "cohesive_energy_eV_per_atom": 2.59, "band_gap_eV": 0.0, "states_at_fermi_level_per_eV_per_atom": 0.33, "unenhanced_sommerfeld_coefficient_mJ_per_K2_per_mol_of_atoms": 0.77, "density_g_per_cm3": 6.97, "volume_Å3_per_atom": 21.1, "magnetic_order": "none", "formation_energy_with_spin_orbit_eV_per_atom": -0.327, "band_gap_with_spin_orbit_eV": 0.0, "states_at_fermi_level_with_spin_orbit_per_eV_per_atom": 0.33, "dimensions_of_bonding": 3, "is_polar": false, "nearest_neighbours_Å": {"Mg–Au": 2.75, "Au–In": 2.86, "Mg–In": 3.07}, "neighbours": {"Mg1": "8 In (4 at 3.08 and 4 at 3.14 Å) and 4 Mg (2 at 3.15 and 2 at 3.51 Å) [cuboctahedron]", "Mg2": "2 Au at 2.75 Å (79° apart), 6 In (2 at 3.07, 2 at 3.10 and 2 at 3.11 Å) and 5 Mg at 3.15 to 3.57 Å", "Mg3": "4 Au (2 at 2.80 and 2 at 2.83 Å) and 6 In (2 at 3.20, 2 at 3.27 and 2 at 3.28 Å)", "Au": "6 Mg (2 at 2.75, 2 at 2.80 and 2 at 2.83 Å) and 3 In (1 at 2.86, 1 at 2.92 and 1 at 3.11 Å)", "In1": "2 Au at 2.86 and 3.11 Å, 8 Mg at 3.10 to 3.28 Å and 3 In (1 at 3.17 and 2 at 3.51 Å)", "In2": "1 Au at 2.92 Å, 8 Mg at 3.07 to 3.27 Å and 3 In (1 at 3.17 and 2 at 3.51 Å)"}, "shortest_distances_of_other_pairs_Å": {"Au–Au": 3.51}, "lowest_mixture_of_other_formulas": [{"formula": "MgAuIn", "space_group": "F-43m", "share_of_atoms": 0.455, "formation_energy_eV_per_atom": -0.464, "structure_is_from": "Alexandria"}, {"formula": "MgIn", "space_group": "P4/mmm", "share_of_atoms": 0.424, "formation_energy_eV_per_atom": -0.136, "structure_is_from": "the Materials Project"}, {"formula": "Mg3Au", "space_group": "P6_3cm", "share_of_atoms": 0.121, "formation_energy_eV_per_atom": -0.434, "structure_is_from": "the Materials Project"}], "energy_above_that_mixture_meV_per_atom": 3}, "structure": {"cell": {"a": 7.613, "b": 17.37, "c": 3.51}, "sites": [["Mg", "2a", 0, 0, 0], ["Mg", "4g", 0.1294, 0.419, 0], ["Mg", "4g", 0.2519, 0.2208, 0], ["Au", "4h", 0.0372, 0.3044, 0.5], ["In", "4h", 0.0707, 0.8536, 0.5], ["In", "4h", 0.1997, 0.5633, 0.5]], "relaxed_in": "r²SCAN", "before_relaxation": {"source": "a guess, made by putting other elements into another crystal's structure, and relaxing or resizing it with learned potentials", "space_group": "Pbam", "cell": {"a": 7.721, "b": 17.331, "c": 3.426}, "sites": [["Mg", "2a", 0, 0, 0], ["Mg", "4g", 0.1321, 0.4195, 0], ["Mg", "4g", 0.249, 0.2229, 0], ["Au", "4h", 0.0305, 0.3044, 0.5], ["In", "4h", 0.0697, 0.8545, 0.5], ["In", "4h", 0.2003, 0.5637, 0.5]]}}, "notes_on_the_results": {"notes": ["The relaxed crystal is itself among the listed phases, one built by analogy with a form of Mg₅Au₂Cd₄.", "No moments survive from a start with parallel spins."]}, "run_times": {"relaxation_and_ground_state": ["The learned potential PET-MAD, first guess at the structure, which DFT may not use (22 atoms): 12 s on 4 vCPUs (Intel Xeon).", "r²SCAN single point, 2 runs (22 atoms): 47 s (20 k-points, spin-polarised) and 47 s (80 k-points, light settings) on 4 vCPUs (Intel Xeon).", "r²SCAN single point, 2 runs (22 atoms): 11 s (80 k-points, spin-polarised, light settings) and 21 s (200 k-points) on 16 vCPUs.", "r²SCAN relaxation, 2 runs (22 atoms): 31 s (96 k-points, 6 steps) and 36 s (200 k-points, 8 steps) on 16 vCPUs (AMD EPYC).", "r²SCAN single point with band energies (22 atoms, 108 k-points, bands at 126 k-points): 42 s on 16 vCPUs (Intel Xeon).", "r²SCAN single point with density of states (22 atoms, 42 k-points, 336-point k-mesh for the density of states): 26 s on 16 vCPUs (Intel Xeon).", "r²SCAN+SOC single point with density of states (22 atoms, 42 k-points, 336-point k-mesh for the density of states): 75 s on 16 vCPUs (Intel Xeon).", "Together these used 72 vCPU-minutes."]}}